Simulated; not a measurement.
{"formula": "Sr2Au6ZnGe", "space_group": "C2/m", "property": "relaxed structure and formation energy", "method": {"name": "r²SCAN", "program": "dft", "known_error": "On alloys and other crystals with few anions or none in our tests, it missed measured formation enthalpies by 0.05 eV per atom and volumes by 1.5% on average. Its competing phases and elements may have used any of our builds. Put on one zero, their energies agreed within 0.13 meV per atom in nine of ten, but about one magnetic run in fifty ended in another state."}, "notes": ["A learned potential took the relaxation's first steps, and DFT finished it. No distortion of lower symmetry was looked for, except any that an order of spins or orbitals brings, so the crystal may be unstable against one.", "The values with spin–orbit coupling rest on a further run, with no atom moved. All the others leave it out.", "The hull is built from a list of measured and predicted phases of these elements, in the same method. Most of those were relaxed by a learned potential and then loosely by DFT, which in a few left the potential's cell as it was.", "In our tests the cohesive energies of 22 transition metals missed by 0.4 eV per atom on average, and a compound carries its elements' errors in proportion.", "The states at the Fermi level are averaged over about 0.1 eV.", "A label such as Au1 counts that element's sites, in the structure's order.", "The formation energy is relative to fcc Sr (ferromagnetic in r²SCAN, unlike the real metal; the moments lower that metal by about 8 meV per Sr atom), fcc Au, hcp Zn and diamond Ge.", "Our list of phases has no other structure of this formula, so none was compared."], "values": {"formation_energy_eV_per_atom": -0.484, "energy_above_hull_meV_per_atom": 96, "cohesive_energy_eV_per_atom": 3.43, "band_gap_eV": 0.0, "states_at_fermi_level_per_eV_per_atom": 0.31, "unenhanced_sommerfeld_coefficient_mJ_per_K2_per_mol_of_atoms": 0.72, "density_g_per_cm3": 10.76, "volume_Å3_per_atom": 23.07, "magnetic_order": "none", "formation_energy_with_spin_orbit_eV_per_atom": -0.486, "band_gap_with_spin_orbit_eV": 0.0, "states_at_fermi_level_with_spin_orbit_per_eV_per_atom": 0.3, "dimensions_of_bonding": 3, "is_polar": false, "nearest_neighbours_Å": {"Au–Zn": 2.58, "Au–Ge": 2.61, "Sr–Au": 3.2}, "neighbours": {"Sr": "11 Au at 3.20 to 3.77 Å, 2 Zn at 3.67 Å and 2 Ge at 3.69 Å", "Au1": "1 Zn at 2.63 Å, 1 Ge at 2.63 Å, 4 Au (2 at 2.86 and 2 at 2.95 Å) and 3 Sr (2 at 3.20 and 1 at 3.56 Å) [2 more Au at 3.45 Å]", "Au2": "1 Zn at 2.58 Å, 1 Ge at 2.61 Å, 4 Au at 2.80 to 2.95 Å and 4 Sr at 3.28 to 3.77 Å", "Zn": "6 Au (4 at 2.58 and 2 at 2.63 Å) and 4 Sr at 3.67 Å", "Ge": "6 Au (4 at 2.61 and 2 at 2.63 Å) and 4 Sr at 3.69 Å"}, "lowest_mixture_of_other_formulas": [{"formula": "SrAu3Ge", "space_group": "P4/nmm", "share_of_atoms": 0.5, "formation_energy_eV_per_atom": -0.554, "structure_is_from": "the Materials Project"}, {"formula": "Sr2Au6Zn3", "space_group": "R-3c", "share_of_atoms": 0.367, "formation_energy_eV_per_atom": -0.593, "structure_is_from": "the Materials Project"}, {"formula": "SrAu5", "space_group": "P6/mmm", "share_of_atoms": 0.067, "formation_energy_eV_per_atom": -0.482, "structure_is_from": "the Materials Project"}, {"formula": "SrAu2", "space_group": "Imma", "share_of_atoms": 0.067, "formation_energy_eV_per_atom": -0.793, "structure_is_from": "the Materials Project"}], "energy_above_that_mixture_meV_per_atom": 96}, "structure": {"cell": {"a": 12.706, "b": 5.613, "c": 8.734, "beta": 132.22}, "sites": [["Sr", "4i", 0.2503, 0, 0.7921], ["Au", "4i", 0.247, 0, 0.3819], ["Au", "8j", -0.0022, 0.2495, 0.7496], ["Zn", "2a", 0, 0, 0], ["Ge", "2d", 0, 0.5, 0.5]], "relaxed_in": "r²SCAN", "before_relaxation": {"source": "a calculated one from the Alexandria database", "space_group": "C2/m", "cell": {"a": 12.859, "b": 5.647, "c": 8.916, "beta": 132.51}, "sites": [["Sr", "4i", 0.2509, 0, 0.7889], ["Au", "4i", 0.2471, 0, 0.3867], ["Au", "8j", 0.0028, 0.2493, 0.7539], ["Zn", "2a", 0, 0, 0], ["Ge", "2d", 0, 0.5, 0.5]]}}, "notes_on_the_results": {"notes": ["No lower state came from starting with parallel spins."]}, "run_times": {"relaxation_and_ground_state": ["The learned potential PET-MAD, first guess at the structure, which DFT may not use (10 atoms): 10 s on 4 vCPUs (AMD EPYC).", "r²SCAN single point, 2 runs (10 atoms): 9 s (160 k-points, light settings) and 18 s (45 k-points, spin-polarised) on 4 vCPUs.", "r²SCAN single point, 3 runs (10 atoms): from 10 s (160 k-points, spin-polarised, light settings) to 26 s (384 k-points) on 16 vCPUs (Intel Xeon), summing to 50 s.", "r²SCAN relaxation (10 atoms, 180 k-points, 5 steps): 28 s on 16 vCPUs (Intel Xeon).", "r²SCAN single point with band energies (10 atoms, 180 k-points, bands at 300 k-points): 37 s on 16 vCPUs (Intel Xeon).", "r²SCAN single point with density of states (10 atoms, 75 k-points, 600-point k-mesh for the density of states): 17 s on 16 vCPUs (Intel Xeon).", "r²SCAN+SOC single point with density of states (10 atoms, 75 k-points, 600-point k-mesh for the density of states): 55 s on 16 vCPUs (Intel Xeon).", "Together these used 52 vCPU-minutes."]}}